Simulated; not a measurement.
{"formula": "Sr2Bi2O5", "space_group": "P2_1/m", "property": "point defect", "of": {"defect": "Cl on O's site", "site": ["O", "4f", 0.1865, 0.5106, 0.9276]}, "method": {"name": "r²SCAN supercell at one k-point, searched from several starting structures in PBEsol, corrected for its size, and set against HSE06's band edges", "program": "VASP 6.6.1, with our DFT code for the band edges and the permittivity, and pydefect 0.10.1 for the correction"}, "caution": "Some of these results are doubtful; see the notes after them.", "values": {"host_band_gap_eV": 3.21, "stable_charges": [1, 0, -1], "transition_levels": [{"charges": "+1/0", "above_valence_band_eV": 2.62, "below_conduction_band_eV": 0.59}, {"charges": "0/-1", "above_valence_band_eV": 2.84, "below_conduction_band_eV": 0.37}], "formation_energy_with_fermi_level_at_valence_band_top_eV": {"+1": -0.12, "0": 2.5, "-1": 5.35}, "formation_energy_with_fermi_level_in_mid_gap_eV": 1.49, "growth_for_these_energies": {"favours_the_defect": "most", "chemical_potentials_from_elements_at_0_K_eV": {"Cl": -2.79, "O": -2.41}, "in_equilibrium_with": ["elemental Bi", "solid SrBiO₂Cl from the Materials Project", "solid Sr₃BiO₃Cl₃ from the Materials Project"]}, "unpaired_electrons": {"+1": 0, "0": 1, "-1": 0}, "capture_of_a_carrier": {"charge_before": 0, "captures": "hole", "zero_phonon_line_eV": 2.62, "relaxation_energy_eV": 0.91, "mean_phonon_energy_meV": 40, "huang_rhys_factor": null, "classical_barrier_to_nonradiative_capture_eV": 0.8, "emission_peak_if_radiative_eV": 1.71, "emission_width_at_300_K_eV": 0.56}}, "structure": {"cell": {"a": 7.433, "b": 6.186, "c": 7.666, "beta": 104.49}, "sites": [["Sr", "2e", 0.1058, 0.25, 0.1495], ["Sr", "2e", 0.1325, 0.25, 0.6579], ["Bi", "2e", 0.617, 0.25, 0.0364], ["Bi", "2e", 0.6333, 0.25, 0.5256], ["O", "2e", 0.5162, 0.25, 0.7518], ["O", "4f", 0.1719, 0.5106, 0.4091], ["O", "4f", 0.1865, 0.5106, 0.9276]], "relaxed_in": "r²SCAN", "starting_structure": "a calculated one from the Materials Project"}, "ground_state": {"method": "r²SCAN", "program": "our DFT code", "energy_above_hull_meV_per_atom": 0, "magnetic_order": "none"}, "notes_on_the_results": {"notes": ["Charges from +1 to −1 were calculated, in a supercell of 54 atoms whose images lie 9.7 Å apart. There, at one mean-value k-point, away from Γ, VASP relaxed 13 defect structures with PBEsol, and then, with r²SCAN, the best at each charge that the defect held. A relaxation stops, often at its first step in the second functional, once it is predicted to gain under 4 meV more in the first or 8 meV in the second, and that gain is counted. One that runs out of steps may have up to 50 meV left. The size correction (after Kumagai and Oba) uses a static permittivity of 8.6 to 10.5 by axis. Of three sites it is on the one that is lowest at a charge of +1, by 0.05 and 0.56 eV in PBEsol. Its other charges were started only there, and on another site its levels may differ.", "Aligned by the mean electrostatic potential, HSE06's valence-band top lies 0.42 eV below r²SCAN's, and its conduction-band bottom 0.13 eV above r²SCAN's, whose gap is 2.66 eV with the supercell's settings. These values leave out spin–orbit coupling, which narrows the ground state's gap by 0.06 eV. Unless it is said below, a deep level stays put while those edges move, so its depth changes by that edge's shift.", "At a charge of +1, it has 2 Bi at 2.69 to 3.25 Å, 3 Sr at 2.80 to 2.85 Å and 4 O at 3.14 to 3.26 Å, where O had 1 Bi at 2.05 Å, 3 Sr at 2.52 to 2.57 Å and 4 O at 2.96 to 3.24 Å, and one Bi atom has moved 0.7 Å away from the defect's site. At a charge of 0, with one unpaired electron and 40% of the atoms' spin on one Bi, it has 2 Bi at 2.73 to 3.24 Å, 3 Sr at 2.80 to 2.88 Å and 4 O at 3.08 to 3.18 Å, where O had 1 Bi at 2.05 Å, 3 Sr at 2.52 to 2.57 Å and 4 O at 2.96 to 3.24 Å, and one Bi atom has moved 0.8 Å away from the defect's site. At a charge of −1, it has 3 Sr at 2.76 to 2.86 Å, 2 Bi at 2.85 to 3.21 Å and 5 O at 3.07 to 3.32 Å, where O had 1 Bi at 2.05 Å, 3 Sr at 2.52 to 2.57 Å and 5 O at 2.96 to 3.47 Å, and one Bi atom has moved 0.9 Å away from the defect's site.", "At a charge of 0 the defect can capture a hole from the valence-band top, which frees 2.62 eV. The atoms then move, by 9.0 amu^½ Å in mass-weighted distance, and give 0.91 eV to phonons, so the emission peaks at 1.71 eV. Of that relaxation, 0.26 eV is the correction for the cell's size, mostly for the ions' polarisation beyond it. The motion and its forces are only those within the cell. By the forces that set off that motion, the phonons' mean energy is 40 meV, and so the Huang–Rhys factor is 23. That makes the band 0.45 eV wide at half its height in the cold, and 0.56 eV at 300 K. The two states' parabolas cross 0.80 eV up, which is the classical barrier to capture without light. Any error in HSE06's gap passes into these energies. Stiff modes rule the phonons' mean energy, and far softer ones the atoms' motion, so that Huang–Rhys factor can't be trusted. In our tests in GaN, this method's emission peaks were 0.15 to 0.9 eV too low.", "Cl₂ and O₂ are taken as no richer than at 1000 K and 1 bar, and all else is at 0 K. With the Fermi level less than 0.12 eV above the valence-band top its energy is below zero, so it would form until it had pushed the Fermi level back.", "The charge 0 is stable by only 0.11 eV, which is within this method's error, so it may not be stable at all. Only the nearest neighbours are listed, so longer bonds may be left out. In such a compound of Bi, HSE06's gap may be too wide as well as too narrow, and the levels' depths err with it. The edges' error also passes into the formation energies of charged states, and of those with a shallow or localised carrier.", "The remaining notes are on the crystal's structure and ground state.", "Without spin–orbit coupling, a wide gap in r²SCAN of an oxide of Bi is typically within about 10% of the measured edge of absorption."], "on_the_method": {"known_error": "Twenty donors' levels were 0.15 eV from measured ones on average, but the seven deeper than 0.1 eV were 0.4 off and the worst 1.4; formation energies were 0.5 eV off for Schottky and Frenkel pairs, nearly all in halides, and a like calculation of neutral oxygen vacancies was 0.8 eV off."}}, "run_times": {"this_property": ["Our DFT code, r²SCAN single point (18 atoms, 24 k-points): 19 s on 4 vCPUs (Intel Xeon Platinum 8259CL).", "Our DFT code, HSE06 single point with band energies (18 atoms, 24 k-points, bands at 3 k-points): 1.8 min on 16 vCPUs (AMD EPYC).", "Our DFT code, r²SCAN single point with band energies (18 atoms, 75 k-points, bands at 4 k-points): 19 s on 4 vCPUs (AMD EPYC).", "Our DFT code, r²SCAN DFPT Γ-point phonons, permittivity and Born charges with their ground state (18 atoms, 48 k-points, further k-points of its own for the field's response): 92 s on 16 vCPUs (AMD EPYC).", "pydefect, finite-size charge corrections, 14 runs: 2 to 3 s each on 4 vCPUs (AMD EPYC), summing to 37 s.", "Its runs, timed or not, include those on the perfect crystal, and any on an element, but not those behind its hull of competing phases."]}}